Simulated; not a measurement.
{"material": "TaPt₂ on 4H-SiC(000-1)", "family": "contacts to silicon carbide", "design": {"semiconductor": "4H-SiC", "face": "(000-1)", "contact": "TaPt2"}, "name": "TaPt₂ on 4H-SiC(000-1)", "semiconductor": "4H-SiC", "semiconductor_face": "(000-1)", "contact": "TaPt2", "contact_structure": "relaxed from COD 1523693", "contact_space_group": "Cmcm", "spin": "none, so any magnetic order is left out", "terminating_element": null, "segregated_element": null, "method": "Periodic cells of alternating semiconductor and contact, each with two interfaces and its own orientation of the contact, which takes the strain. The learned potential PET-MAD chose each cell's endings and arrangement. Our DFT code then relaxed all but the semiconductor's middle in r²SCAN (PAW, 480 eV). A barrier joins r²SCAN's Fermi level to the bulk's HSE06 band edges through the electrostatic potential in that middle, with spin–orbit coupling in the valence edge. It is the named face's, and the interface energy is the mean of that face's and the opposite one's. The interface energy is against the bulk semiconductor and the strained contact, whose strain energy is the learned potential's, at the chemical potentials given, which are in the middle of any range that is left free, and against the pure element for any added atoms. That with no reservoir has each cell at the potentials that favour it least, of those that the two crystals allow. A relaxation has settled once its forces are under 0.12 eV/Å and the next step promises under 0.03 eV, or once they are under 0.35 eV/Å and two steps have gained under 0.03 eV.", "check_against_measurements": {"summary": "This method failed its comparison with measurements on such contacts. Against 8 published barriers of cleanly laid or reacted contacts on bare 6H-SiC, it was 0.39 eV off (root mean square), and 0.18 eV too high on average. Seven more, on oxygen-covered 3C-SiC, were 0.71 eV too low. Over all 15, the difference between two contacts was 0.51 eV off, which is worse than the 0.41 eV of predicting none, and had the right sign in only 12 of 23 pairs that differ by 0.2 eV or more. Most compounds, and interface energies, are unchecked. The calculated gaps are 0.11 to 0.14 eV under the measured ones in Hara's thesis (Kyoto University). So these values are this method's, and aren't known to be a real contact's.", "properties": {}}, "notes": ["with one cell, the barrier is that of the arrangement found, and another search could give a different one", "on this polar face the barrier is rough, as the potential's slope in the semiconductor's middle is followed in a straight line to the face", "every interface is clean and at 0 K; the search lets the outer 3 to 4 Å of each crystal mix, which for a reactive metal can take up most or all of the contact, as that may be only 11 Å thick", "the search is short and can miss the lowest arrangement, and the barriers have no image lowering or band bending", "the k-mesh is shifted to leave out the zone's centre, so states at a band's very edge aren't sampled; a negative barrier means that the Fermi level lies in the band, and its size is rough", "VASP supplied the band edges' small steps from the k-mesh to the true extrema, and the spin–orbit shift", "the search could add or remove outer atoms, so the element that meets the contact needn't be the one that usually ends this face"], "electron_barrier_eV": 0.99, "hole_barrier_eV": 2.14, "hse06_band_gap_eV": 3.14, "interface_energy_J_per_m2": 1.57, "interface_energy_with_no_reservoir_J_per_m2": 2.17, "values_are": "means over the cells", "cells_without_a_result": 0, "barrier_standard_error_eV": 0.27, "barrier_standard_error_is": "from the 0.27 eV by which such a contact's cells usually scatter", "chemical_potentials_against_the_elements_eV": {"Si": -0.36, "C": -0.36, "Ta": -1.23, "Pt": -0.61}, "cells": [{"contact_face": "(001)", "contact_strains_percent": [-2.3, -3.5], "area_angstrom2": 57.4, "formula": "C63Pt35Si70Ta16", "electron_barrier_eV": 0.99, "hole_barrier_eV": 2.14, "interface_energy_J_per_m2": 1.57, "rough_electron_barrier_at_the_opposite_face_eV": 1.75, "k_mesh": [4, 4, 1], "largest_force_eV_per_angstrom": 0.051, "relaxation_settled": true, "thickest_mixed_layer_angstrom": 0.0, "contact_atoms": 51, "contact_atoms_over_3.6_angstrom_from_the_semiconductors": 34, "structure_from_the_learned_potential": {"lattice_angstrom": [[6.152, 5.327, 0.0], [-7.689, 2.664, 0.0], [-4.159, 0.882, 38.905]], "species": ["Ta", "Ta", "Pt", "Ta", "Pt", "Pt", "Pt", "Pt", "Pt", "Ta", "Ta", "Ta", "Pt", "Pt", "Pt", "Pt", "Pt", "Pt", "Si", "Si", "Si", "Si", "Si", "Si", "Si", "C", "C", "C", "C", "C", "C", "C", "Si", "Si", "Si", "Si", "Si", "Si", "Si", "C", "C", "C", "C", "C", "C", "C", "Si", "Si", "Si", "Si", "Si", "Si", "Si", "C", "C", "C", "C", "C", "C", "C", "Si", "Si", "Si", "Si", "Si", "Si", "Si", "C", "C", "C", "C", "C", "C", "C", "Si", "Si", "Si", "Si", "Si", "Si", "Si", "C", "C", "C", "C", "C", "C", "C", "Si", "Si", "Si", "Si", "Si", "Si", "Si", "C", "C", "C", "C", "C", "C", "C", "Si", "Si", "Si", "Si", "Si", "Si", "Si", "C", "C", "C", "C", "C", "C", "C", "Si", "Si", "Si", "Si", "Si", "Si", "Si", "C", "C", "C", "C", "C", "C", "C", "Si", "Si", "Si", "Si", "Si", "Si", "Si", "C", "C", "C", "C", "C", "C", "C", "Si", "Si", "Si", "Si", "Si", "Si", "Si", "Pt", "Pt", "Pt", "Pt", "Pt", "Ta", "Pt", "Pt", "Pt", "Ta", "Pt", "Ta", "Ta", "Pt", "Pt", "Ta", "Ta", "Ta", "Pt", "Pt", "Pt", "Pt", "Pt", "Pt", "Ta", "Ta", "Ta", "Pt", "Pt", "Pt", "Pt", "Pt", "Pt"], "cartesian_positions_angstrom": [[1.756, 1.881, -15.208], [3.274, 6.316, -15.443], [0.717, 7.225, -15.347], [-1.322, 5.418, -15.357], [3.801, 3.661, -15.154], [5.824, 5.425, -15.11], [-3.372, 3.645, -15.334], [-0.793, 2.769, -15.432], [1.228, 4.545, -15.352], [4.818, 4.53, -12.9], [-4.397, 2.715, -12.992], [0.186, 3.652, -13.008], [2.692, 2.688, -12.641], [-1.842, 1.969, -12.815], [-0.23, 6.258, -12.718], [-2.414, 4.604, -12.699], [0.66, 0.924, -12.553], [2.352, 5.382, -12.709], [1.593, 2.609, -10.451], [-1.598, 2.625, -10.512], [-0.003, 5.425, -10.47], [0.025, 0.048, -10.369], [3.023, 5.331, -10.405], [-3.045, 5.296, -10.413], [-4.616, 2.659, -10.368], [-0.001, 3.558, -9.982], [3.093, 3.542, -9.766], [-1.565, 0.878, -9.771], [-1.544, 6.245, -9.761], [-6.131, 3.56, -9.686], [-3.06, 3.541, -9.735], [1.523, 6.218, -9.702], [0.003, 3.557, -7.958], [3.085, 3.547, -7.872], [-1.549, 0.891, -7.881], [-1.537, 6.227, -7.873], [-6.143, 3.558, -7.83], [-3.069, 3.547, -7.862], [1.532, 6.217, -7.845], [1.531, 4.426, -7.273], [-0.008, 1.795, -7.277], [-1.52, 4.441, -7.279], [4.613, 4.445, -7.246], [-4.6, 4.444, -7.232], [-0.005, 7.107, -7.228], [-3.077, 1.774, -7.236], [-0.004, 1.787, -5.366], [1.532, 4.434, -5.364], [-4.608, 4.444, -5.346], [4.614, 4.443, -5.353], [-3.074, 1.776, -5.349], [-1.529, 4.44, -5.367], [-0.003, 7.104, -5.345], [-6.154, 3.558, -4.724], [3.074, 3.557, -4.721], [-3.069, 3.554, -4.722], [-1.541, 6.213, -4.722], [-1.534, 0.891, -4.722], [-0.0, 3.553, -4.722], [1.537, 6.212, -4.723], [-6.152, 3.552, -2.832], [3.076, 3.552, -2.832], [-3.076, 3.552, -2.832], [-1.538, 6.215, -2.832], [-1.538, 0.888, -2.832], [0.0, 3.552, -2.832], [1.538, 6.215, -2.832], [-4.614, 2.664, -2.209], [-3.076, 5.327, -2.209], [-1.538, 2.664, -2.209], [0.0, 5.327, -2.209], [0.0, 0.0, -2.209], [1.538, 2.664, -2.209], [3.076, 5.327, -2.209], [-4.614, 2.664, -0.315], [-3.076, 5.327, -0.315], [-1.538, 2.664, -0.315], [0.0, 5.327, -0.315], [0.0, 0.0, -0.315], [1.538, 2.664, -0.315], [3.076, 5.327, -0.315], [-6.152, 3.552, 0.315], [3.076, 3.552, 0.315], [-3.076, 3.552, 0.315], [-1.538, 6.215, 0.315], [-1.538, 0.888, 0.315], [0.0, 3.552, 0.315], [1.538, 6.215, 0.315], [-6.152, 3.552, 2.203], [3.076, 3.552, 2.203], [-3.076, 3.552, 2.203], [-1.538, 6.215, 2.203], [-1.538, 0.888, 2.203], [0.0, 3.552, 2.203], [1.538, 6.215, 2.203], [0.0, 1.776, 2.826], [1.538, 4.44, 2.826], [-4.614, 4.44, 2.826], [4.614, 4.44, 2.826], [-3.076, 1.776, 2.826], [-1.538, 4.44, 2.826], [0.0, 7.103, 2.826], [-0.0, 1.775, 4.719], [1.539, 4.44, 4.717], [-4.615, 4.44, 4.718], [4.616, 4.439, 4.718], [-3.077, 1.776, 4.721], [-1.54, 4.439, 4.719], [0.0, 7.099, 4.719], [-6.151, 3.546, 5.35], [3.079, 3.554, 5.353], [-3.08, 3.552, 5.358], [-1.537, 6.213, 5.36], [-1.538, 0.885, 5.355], [-0.0, 3.554, 5.348], [1.538, 6.213, 5.359], [-0.001, 3.556, 7.225], [-6.151, 3.542, 7.229], [3.08, 3.555, 7.234], [-1.539, 0.884, 7.237], [-3.082, 3.551, 7.241], [-1.536, 6.212, 7.245], [1.536, 6.21, 7.244], [1.538, 2.66, 7.83], [-1.537, 2.664, 7.848], [-7.688, 2.66, 7.875], [-4.619, 2.65, 7.883], [-3.074, 5.33, 7.883], [3.074, 5.33, 7.886], [-0.0, 5.327, 7.895], [1.537, 2.664, 9.691], [-1.528, 2.671, 9.717], [-7.672, 2.668, 9.761], [-3.086, 5.339, 9.775], [-4.628, 2.636, 9.778], [3.07, 5.322, 9.784], [0.0, 5.319, 9.798], [-3.083, 3.54, 10.346], [-1.522, 0.9, 10.37], [0.002, 3.535, 10.369], [3.053, 3.545, 10.378], [-6.142, 3.568, 10.386], [-1.54, 6.229, 10.444], [1.534, 6.186, 10.484], [-1.416, 1.126, 12.206], [-3.072, 3.436, 12.18], [0.203, 3.307, 12.247], [2.755, 3.457, 12.244], [-6.082, 3.882, 12.254], [-1.575, 6.313, 12.331], [1.541, 5.992, 12.41], [-3.224, 5.257, 13.603], [3.355, 5.278, 13.702], [-4.67, 2.638, 13.695], [-0.224, 5.048, 13.753], [0.135, 0.202, 13.747], [-1.72, 2.67, 14.124], [0.911, 2.828, 15.421], [-1.836, 6.235, 15.827], [-3.422, 1.77, 16.161], [-3.982, 4.424, 16.154], [-6.047, 2.81, 16.19], [0.698, 5.377, 16.432], [-0.929, 0.844, 16.275], [3.165, 4.305, 16.348], [-1.42, 3.63, 16.6], [2.245, 3.627, 18.733], [-2.389, 2.736, 18.852], [-0.824, 7.2, 18.598], [-0.286, 4.554, 18.926], [-4.912, 3.671, 18.573], [4.311, 5.415, 18.718], [1.718, 6.31, 18.851], [-2.868, 5.397, 18.375], [0.174, 1.877, 18.469], [0.688, 5.407, 21.276], [-3.925, 4.515, 21.056], [-0.841, 0.964, 21.096], [1.201, 2.746, 21.094], [-3.397, 1.861, 21.371], [-1.865, 6.288, 20.966], [3.222, 4.486, 21.121], [-1.397, 3.609, 21.317], [-5.988, 2.703, 20.988]]}, "structure_relaxed_in_r2scan": {"lattice_angstrom": [[6.152, 5.327, 0.0], [-7.689, 2.664, 0.0], [-4.093, 0.892, 38.842]], "species": ["Ta", "Ta", "Pt", "Ta", "Pt", "Pt", "Pt", "Pt", "Pt", "Ta", "Ta", "Ta", "Pt", "Pt", "Pt", "Pt", "Pt", "Pt", "Si", "Si", "Si", "Si", "Si", "Si", "Si", "C", "C", "C", "C", "C", "C", "C", "Si", "Si", "Si", "Si", "Si", "Si", "Si", "C", "C", "C", "C", "C", "C", "C", "Si", "Si", "Si", "Si", "Si", "Si", "Si", "C", "C", "C", "C", "C", "C", "C", "Si", "Si", "Si", "Si", "Si", "Si", "Si", "C", "C", "C", "C", "C", "C", "C", "Si", "Si", "Si", "Si", "Si", "Si", "Si", "C", "C", "C", "C", "C", "C", "C", "Si", "Si", "Si", "Si", "Si", "Si", "Si", "C", "C", "C", "C", "C", "C", "C", "Si", "Si", "Si", "Si", "Si", "Si", "Si", "C", "C", "C", "C", "C", "C", "C", "Si", "Si", "Si", "Si", "Si", "Si", "Si", "C", "C", "C", "C", "C", "C", "C", "Si", "Si", "Si", "Si", "Si", "Si", "Si", "C", "C", "C", "C", "C", "C", "C", "Si", "Si", "Si", "Si", "Si", "Si", "Si", "Pt", "Pt", "Pt", "Pt", "Pt", "Ta", "Pt", "Pt", "Pt", "Ta", "Pt", "Ta", "Ta", "Pt", "Pt", "Ta", "Ta", "Ta", "Pt", "Pt", "Pt", "Pt", "Pt", "Pt", "Ta", "Ta", "Ta", "Pt", "Pt", "Pt", "Pt", "Pt", "Pt"], "cartesian_positions_angstrom": [[1.7, 1.917, -15.188], [3.205, 6.335, -15.364], [0.676, 7.256, -15.402], [-1.39, 5.422, -15.323], [3.728, 3.683, -15.231], [5.77, 5.416, -15.095], [-3.441, 3.668, -15.316], [-0.84, 2.795, -15.343], [1.144, 4.585, -15.184], [4.746, 4.489, -12.918], [-4.465, 2.705, -12.946], [0.113, 3.598, -12.838], [2.602, 2.646, -12.706], [-1.943, 1.955, -12.901], [-0.247, 6.184, -12.902], [-2.49, 4.616, -12.709], [0.564, 0.838, -12.586], [2.324, 5.334, -12.653], [1.6, 2.604, -10.45], [-1.617, 2.625, -10.507], [0.008, 5.431, -10.498], [0.017, 0.058, -10.37], [3.019, 5.324, -10.377], [-3.052, 5.272, -10.405], [-4.619, 2.659, -10.355], [-0.005, 3.559, -9.988], [3.096, 3.536, -9.755], [-1.569, 0.881, -9.761], [-1.546, 6.241, -9.784], [-6.142, 3.56, -9.679], [-3.069, 3.536, -9.71], [1.518, 6.214, -9.695], [-0.001, 3.557, -7.953], [3.084, 3.542, -7.867], [-1.555, 0.889, -7.874], [-1.542, 6.226, -7.884], [-6.149, 3.558, -7.832], [-3.073, 3.545, -7.855], [1.526, 6.215, -7.844], [1.528, 4.424, -7.263], [-0.014, 1.794, -7.266], [-1.524, 4.442, -7.271], [4.613, 4.442, -7.241], [-4.606, 4.44, -7.22], [-0.012, 7.105, -7.224], [-3.082, 1.773, -7.223], [-0.006, 1.788, -5.362], [1.531, 4.431, -5.36], [-4.61, 4.442, -5.343], [4.614, 4.441, -5.352], [-3.077, 1.775, -5.345], [-1.526, 4.44, -5.364], [-0.006, 7.104, -5.344], [-6.157, 3.557, -4.718], [3.074, 3.555, -4.716], [-3.069, 3.554, -4.718], [-1.541, 6.213, -4.716], [-1.536, 0.889, -4.717], [-0.001, 3.552, -4.716], [1.535, 6.211, -4.718], [-6.152, 3.552, -2.832], [3.076, 3.552, -2.832], [-3.076, 3.552, -2.832], [-1.538, 6.215, -2.832], [-1.538, 0.888, -2.832], [0.0, 3.552, -2.832], [1.538, 6.215, -2.832], [-4.614, 2.664, -2.209], [-3.076, 5.327, -2.209], [-1.538, 2.664, -2.209], [0.0, 5.327, -2.209], [0.0, 0.0, -2.209], [1.538, 2.664, -2.209], [3.076, 5.327, -2.209], [-4.614, 2.664, -0.315], [-3.076, 5.327, -0.315], [-1.538, 2.664, -0.315], [0.0, 5.327, -0.315], [0.0, 0.0, -0.315], [1.538, 2.664, -0.315], [3.076, 5.327, -0.315], [-6.152, 3.552, 0.315], [3.076, 3.552, 0.315], [-3.076, 3.552, 0.315], [-1.538, 6.215, 0.315], [-1.538, 0.888, 0.315], [0.0, 3.552, 0.315], [1.538, 6.215, 0.315], [-6.152, 3.552, 2.203], [3.076, 3.552, 2.203], [-3.076, 3.552, 2.203], [-1.538, 6.215, 2.203], [-1.538, 0.888, 2.203], [0.0, 3.552, 2.203], [1.538, 6.215, 2.203], [0.0, 1.776, 2.826], [1.538, 4.44, 2.826], [-4.614, 4.44, 2.826], [4.614, 4.44, 2.826], [-3.076, 1.776, 2.826], [-1.538, 4.44, 2.826], [0.0, 7.103, 2.826], [-0.001, 1.776, 4.718], [1.539, 4.44, 4.717], [-4.615, 4.44, 4.718], [4.616, 4.439, 4.717], [-3.077, 1.776, 4.72], [-1.54, 4.44, 4.718], [0.0, 7.101, 4.717], [-6.152, 3.547, 5.349], [3.079, 3.553, 5.352], [-3.079, 3.552, 5.357], [-1.537, 6.214, 5.357], [-1.538, 0.886, 5.353], [-0.002, 3.555, 5.348], [1.537, 6.213, 5.357], [-0.003, 3.558, 7.227], [-6.15, 3.542, 7.229], [3.082, 3.556, 7.235], [-1.537, 0.884, 7.237], [-3.081, 3.551, 7.244], [-1.535, 6.213, 7.245], [1.534, 6.213, 7.244], [1.537, 2.661, 7.82], [-1.537, 2.662, 7.849], [-7.685, 2.662, 7.87], [-4.618, 2.653, 7.883], [-3.072, 5.329, 7.88], [3.073, 5.333, 7.874], [-0.001, 5.328, 7.889], [1.536, 2.671, 9.683], [-1.529, 2.666, 9.726], [-7.67, 2.666, 9.763], [-3.084, 5.337, 9.782], [-4.623, 2.642, 9.785], [3.064, 5.324, 9.772], [-0.002, 5.325, 9.799], [-3.075, 3.537, 10.356], [-1.524, 0.889, 10.362], [0.002, 3.537, 10.361], [3.05, 3.549, 10.354], [-6.14, 3.581, 10.376], [-1.54, 6.235, 10.44], [1.536, 6.191, 10.475], [-1.462, 1.035, 12.204], [-3.028, 3.427, 12.199], [0.18, 3.355, 12.246], [2.766, 3.471, 12.215], [-6.038, 3.874, 12.246], [-1.603, 6.332, 12.343], [1.514, 6.001, 12.41], [-3.265, 5.247, 13.586], [3.308, 5.236, 13.688], [-4.659, 2.651, 13.697], [-0.242, 5.082, 13.762], [0.168, 0.257, 13.736], [-1.654, 2.613, 14.098], [0.923, 2.828, 15.493], [-1.89, 6.33, 15.746], [-3.449, 1.817, 16.157], [-4.038, 4.523, 16.128], [-6.05, 2.846, 16.237], [0.655, 5.433, 16.389], [-0.942, 0.905, 16.231], [3.105, 4.392, 16.351], [-1.502, 3.739, 16.491], [2.215, 3.714, 18.699], [-2.409, 2.82, 18.765], [-0.84, 7.276, 18.611], [-0.308, 4.63, 18.805], [-4.912, 3.763, 18.673], [4.284, 5.524, 18.71], [1.698, 6.402, 18.844], [-2.876, 5.518, 18.316], [0.186, 1.939, 18.421], [0.676, 5.449, 21.209], [-3.935, 4.558, 21.09], [-0.852, 1.015, 21.059], [1.16, 2.805, 21.061], [-3.415, 1.88, 21.347], [-1.879, 6.317, 20.984], [3.225, 4.5, 21.052], [-1.427, 3.647, 21.173], [-6.015, 2.767, 21.055]]}}], "notes_on_the_results": {"notes": ["the search could add or remove atoms at the chemical potentials given, as if from a reservoir, and the interface energy includes what that gained; had the two crystals been their only source, with pure elements left over, the same cells would give 2.17 J/m², or less if those elements reacted in turn"]}, "run_times": ["structure search with the learned potential PET-MAD, 2 runs (184 to 221 atoms): 894 to 1,368 s each on 16 vCPUs (AMD EPYC).", "r²SCAN relaxation in our DFT code (184 atoms): 467 s on 16 vCPUs (Intel Xeon).", "r²SCAN single point in our DFT code (184 atoms): 577 s on 16 vCPUs (AMD EPYC)."]}